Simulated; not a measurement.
{"series": "The residual resistivity of IrAl (CsCl type) with Ir on sites of Al", "what_changes": "their number", "about": "These values are gathered from the members' own records, and the series may have further members that aren't given here. A pair of members is compared in the methods that have both. The methods disagree on it if two put it in opposite orders, each by more than any stated margin, and it's otherwise too close to tell if one is within that margin. Signs are counted likewise. A percentage is null where the mean size is within the margin. Agreement between methods doesn't show that they're right.", "quantities": [{"quantity": "the residual resistivity, in µΩ·cm", "methods_and_checks": ["The Kubo–Greenwood formula on plane-wave DFT in VASP, with our own extrapolation from an added scattering rate η to none, in three random supercells of about 200 sites, with their atoms at rest after relaxations by a learned potential and then PBEsol. The cells' scatter leaves a value unsure by several per cent or more, in all the methods alike, so close members' order is unsure. We didn't calculate whether a crystal would hold so much disorder. We compared about 680 of our results with about 3 defects for each 100 sites, in PBEsol, with the dilute limit by another method and program, which they needn't match exactly. In hosts with ample carriers, about 530 defects with no spin gave a median of 0.99 times that limit, with four fifths between 0.78 and 1.22 times, and all between 0.3 and 2.5. Another 70 weak scatterers, whose limit is under 5 µΩ·cm, gave 0.8 to 2.3 times, and 34 that were run with spin 0.2 to 1.9. In semimetals and other hosts with few carriers, 46 gave 0.1 to 3.3 times. That leaves out the cases that we call unresolved and ten whose guests lay in another place, and no larger amount was compared. The functionals share these errors, so their spread is no bound on them. This method narrowly passed its lab check on crystals. r²SCAN (or PBEsol, for three with moments) was off by a factor of 1.32 on average, where our limit for passing is 1.35, against the measured residual resistivities of 21 crystals with 2 to 26% of vacancies or solutes. It gave 0.6 to 1.3 times the measured value, but 3.5 times for one nitride whose perfect crystal is unstable. It put in the right order all ten pairs that differ only in amount, and whose measured values differ by over 20%. None had interstitials or exchanged atoms, and none was of NiAl, TiN, Ru, Mo, Rh or Ir."], "members": [{"member": "2.8 for each 100 of all its sites, which is 6% of its Al sites", "note": "Spin–orbit coupling, which these values lack, raised the resistivity of a lone defect of their sort by 40% in our other runs. A cell changed its shape by 4%, which a film's surroundings might not allow.", "r²SCAN": 128.0, "PBEsol": 124.0, "LDA": 122.0}, {"member": "6.1 for each 100 of all its sites, which is 12% of its Al sites", "note": "Spin–orbit coupling, which these values lack, raised the resistivity of a lone defect of their sort by 40% in our other runs. A cell changed its shape by 6%, which a film's surroundings might not allow.", "r²SCAN": 211.0, "PBEsol": 199.0, "LDA": 195.0}, {"member": "11.8 for each 100 of all its sites, which is 24% of its Al sites", "note": "Spin–orbit coupling, which these values lack, raised the resistivity of a lone defect of their sort by 40% in our other runs. A cell changed its shape by 12%, which a film's surroundings might not allow. So it may no longer have the named structure.", "r²SCAN": 200.0, "PBEsol": 191.0, "LDA": 187.0}], "agreement": {"margin": 2.0, "all methods": {"on_each_member's_sign": {"agree": 3, "disagree": 0}, "on_each_pair's_order": {"agree": 3, "disagree": 0}}, "PBEsol against r²SCAN": {"on_each_member's_sign": {"agree": 3, "disagree": 0}, "on_each_pair's_order": {"agree": 3, "disagree": 0}, "mean_difference": -8.33, "mean_absolute_difference_as_percent_of_the_mean_size": 4.6, "mean_absolute_difference_in_changes_between_members_as_percent_of_their_mean_size": 9.6}, "LDA against r²SCAN": {"on_each_member's_sign": {"agree": 3, "disagree": 0}, "on_each_pair's_order": {"agree": 3, "disagree": 0}, "mean_difference": -11.7, "mean_absolute_difference_as_percent_of_the_mean_size": 6.5, "mean_absolute_difference_in_changes_between_members_as_percent_of_their_mean_size": 12.0}}}]}